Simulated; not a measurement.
{"formula": "Sr2AmNbO6", "space_group": "P2_1/c", "property": "relaxed structure and formation energy", "method": {"name": "r²SCAN", "program": "dft", "known_error": "On compounds of Pa to Cm in our tests, with or without rVV10, it missed over 50 measured formation enthalpies by 0.07 to 0.08 eV per atom and 147 volumes by 2.2% on average."}, "notes": ["DFT took every step of the relaxation. No distortion of lower symmetry was looked for, except any that an order of spins or orbitals brings, so the crystal may be unstable against one.", "The values with spin–orbit coupling rest on a further run, with no atom moved and the spins started along c. All the others leave it out. With Pa to Cm we haven't tested the coupling's effect on the formation energy against measurement, and it can differ much between functionals and between programs.", "The hull is built from a list of measured and predicted phases of these elements, in the same method. Most of those were relaxed by a learned potential and then loosely by DFT, which in a few left the potential's cell as it was.", "In our tests the cohesive energies of 22 transition metals missed by 0.4 eV per atom on average, and a compound carries its elements' errors in proportion.", "In our tests the cohesive energies of Th to Cm missed by up to 1 eV per atom.", "The density takes Am's mass number as 243.", "A label such as O1 counts that element's sites, in the structure's order.", "Nearly all the compounds of Am from which the hull is built are copies of like elements' compounds, so a missing competing phase is likelier than usual.", "A partly filled 5f shell has several states in r²SCAN, and a calculation can end in one that is up to 0.1 eV per atom above the lowest, with another gap and another ranking of the magnetic orders. In our tests against measurement, r²SCAN bound trivalent americium too weakly, by about 0.8 eV for each Am atom, and tetravalent by 0.4. So it can make americium divalent where it really isn't.", "The moments on americium are the spins alone, without the orbital moment. In trivalent americium, the usual kind, the orbital moment cancels the spin, so americium may really have no moment.", "Americium has no stable isotope, so this crystal is radioactive.", "Its two gaps alone don't show whether spin–orbit coupling has inverted the bands.", "With spin–orbit coupling a gap in r²SCAN is usually too narrow, unless the bands are inverted, so it needn't be nearer the real one than the gap without.", "r²SCAN can choose the wrong magnetic order, or give one to a crystal that really has none."], "caution": "Some of these results are doubtful; see the notes after them.", "values": {"formation_energy_eV_per_atom": -3.18, "energy_above_hull_meV_per_atom": 10, "cohesive_energy_eV_per_atom": 6.12, "band_gap_eV": 0.45, "gap_is_direct": false, "least_direct_gap_eV": 0.54, "density_g_per_cm3": 6.9, "volume_Å3_per_atom": 14.62, "magnetic_order": "ferromagnetic", "kind_of_order_is_decided_in_this_method": false, "net_moment_μB_per_formula_unit": 6.0, "formation_energy_with_spin_orbit_eV_per_atom": -3.197, "band_gap_with_spin_orbit_eV": 0.29, "dimensions_of_bonding": 3, "is_polar": false, "nearest_neighbours_Å": {"Nb–O": 2.0, "Am–O": 2.31, "Sr–O": 2.51}, "neighbours": {"Sr": "8 O at 2.51 to 3.02 Å [2 more O at 3.46 to 3.54 Å]", "Am": "6 O (4 at 2.31 and 2 at 2.35 Å) [AmO₆ octahedron, angles 86 to 94°]", "Nb": "6 O (2 at 2.00 and 4 at 2.01 Å) [NbO₆ octahedron]", "O1": "1 Nb at 2.01 Å, 1 Am at 2.31 Å and 2 Sr at 2.51 and 2.59 Å", "O2": "1 Nb at 2.00 Å, 1 Am at 2.31 Å and 3 Sr (1 at 2.54, 1 at 2.82 and 1 at 2.95 Å)", "O3": "1 Nb at 2.01 Å, 1 Am at 2.35 Å and 3 Sr (1 at 2.52, 1 at 2.75 and 1 at 3.02 Å)"}, "shortest_distances_of_other_pairs_Å": {"Sr–Am": 3.43, "Sr–Nb": 3.45}, "lowest_mixture_of_other_formulas": [{"formula": "Sr4Nb2O9", "space_group": "P6_3/m", "share_of_atoms": 0.75, "formation_energy_eV_per_atom": -3.182, "structure_is_from": "the Materials Project"}, {"formula": "Am2O3", "space_group": "Ia-3", "share_of_atoms": 0.25, "formation_energy_eV_per_atom": -3.215}], "energy_above_that_mixture_meV_per_atom": 10}, "structure": {"cell": {"a": 5.875, "b": 5.987, "c": 10.15, "beta": 125.04}, "sites": [["Sr", "4e", 0.2594, 0.0425, 0.7484], ["Am", "2a", 0, 0, 0], ["Nb", "2d", 0.5, 0, 0.5], ["O", "4e", 0.1765, 0.0385, 0.2695], ["O", "4e", 0.271, 0.6909, 0.0436], ["O", "4e", 0.3714, 0.2285, 0.0567]], "relaxed_in": "r²SCAN", "before_relaxation": {"source": "a guess, made by putting other elements into another crystal's structure, with its cell estimated from like compounds, by learned potentials and a fit to DFT's volumes", "space_group": "P2_1/c", "cell": {"a": 5.87, "b": 5.979, "c": 10.196, "beta": 124.94}, "sites": [["Sr", "4e", 0.2604, 0.0445, 0.7493], ["Am", "2a", 0, 0, 0], ["Nb", "2d", 0.5, 0, 0.5], ["O", "4e", 0.1744, 0.0353, 0.2703], ["O", "4e", 0.2729, 0.6871, 0.0482], ["O", "4e", 0.3721, 0.2235, 0.0543]]}}, "notes_on_the_results": {"notes": ["Through its 8 O, Sr shares faces with 1 Am and 1 Nb, edges with 4 Sr, 2 Am and 2 Nb, and corners with 6 Sr, 1 Am and 1 Nb. Through its 6 O, Am shares faces with 2 Sr, edges with 4 Sr, and corners with 2 Sr and 6 Nb. Through its 6 O, Nb shares faces with 2 Sr, edges with 4 Sr, and corners with 2 Sr and 6 Am.", "The formation energy is relative to fcc Sr (ferromagnetic in r²SCAN, unlike the real metal; the moments lower that metal by about 8 meV per Sr atom), distorted double hcp Am (antiferromagnetic in r²SCAN, unlike the real metal), bcc Nb and O₂ molecules.", "Another structure of this formula, one built by analogy with a form of Sr₂EuNbO₆, in space group Pn-3, lies 38 meV per atom above the crystal.", "The relaxed crystal is itself among the listed phases, one built by analogy with a form of Sr₂YNbO₆.", "The magnetic order is undecided, since the lowest states are too close to rank with confidence.", "The gap depends on the order: in r²SCAN and on the same k-points, another state, with opposed spins and no net moment, has a gap that is 0.07 eV wider.", "The band gap is indirect, from Γ to the zone-boundary point k = (0.5, 0, 0). Both edges of the gap belong to the majority spin. The least direct gap within one spin lies at the zone-boundary point k = (0.5, 0, 0). r²SCAN puts the filled 5f levels of americium too high and the empty ones too low, so the real gap may be much wider than r²SCAN's, as it was by 1.5 to 2 eV in our tests of three dioxides. Here k is in the reciprocal axes of the conventional cell."]}, "run_times": {"relaxation_and_ground_state": ["r²SCAN single point, 2 runs (20 atoms, 36 k-points, spin-polarised): 45 s (light settings) and 68 s on 4 vCPUs (Intel Xeon).", "r²SCAN single point, 14 runs (spin-polarised): from 17 s (20 atoms, 36 k-points, light settings) to 3.7 min (40 atoms, 96 k-points) on 16 vCPUs, summing to 15 min.", "r²SCAN relaxation (20 atoms, 72 k-points, spin-polarised, 7 steps): 4.0 min on 16 vCPUs (Intel Xeon).", "r²SCAN single point with band energies, 4 runs (20 atoms, spin-polarised): from 18 s (36 k-points, bands at 16 k-points) to 2.5 min (192 k-points, bands at 150 k-points) on 16 vCPUs, summing to 5.8 min.", "r²SCAN+SOC single point with band energies, 2 runs (20 atoms, 36 k-points): 4.0 min (bands at 16 k-points) and 20 min (with a search for the band edges over many further k-points) on 16 vCPUs (Intel Xeon).", "Together these used 13 vCPU-hours."]}}